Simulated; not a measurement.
{"formula": "SrRhZn11", "space_group": "C2/m", "property": "relaxed structure and formation energy", "method": {"name": "r²SCAN", "program": "dft", "known_error": "On alloys and other crystals with few anions or none in our tests, it missed measured formation enthalpies by 0.05 eV per atom and volumes by 1.5% on average. Its competing phases and elements may have used any of our builds. Put on one zero, their energies agreed within 0.13 meV per atom in nine of ten, but about one magnetic run in fifty ended in another state."}, "notes": ["A learned potential took the relaxation's first steps, and DFT finished it. No distortion of lower symmetry was looked for, except any that an order of spins or orbitals brings, so the crystal may be unstable against one.", "The hull is built from a list of measured and predicted phases of these elements, in the same method. Most of those were relaxed by a learned potential and then loosely by DFT, which in a few left the potential's cell as it was.", "In our tests the cohesive energies of 22 transition metals missed by 0.4 eV per atom on average, and a compound carries its elements' errors in proportion.", "The states at the Fermi level are averaged over about 0.1 eV.", "A label such as Zn1 counts that element's sites, in the structure's order.", "The formation energy is relative to fcc Sr (ferromagnetic in r²SCAN, unlike the real metal; the moments lower that metal by about 8 meV per Sr atom), fcc Rh and hcp Zn.", "Our list of phases has no other structure of this formula, so none was compared."], "structure": {"cell": {"a": 5.07, "b": 12.819, "c": 6.864, "beta": 112.39}, "sites": [["Sr", "2a", 0, 0, 0], ["Rh", "2d", 0, 0.5, 0.5], ["Zn", "2c", 0, 0, 0.5], ["Zn", "4e", 0.25, 0.25, 0], ["Zn", "8j", 0.1127, 0.3837, 0.2315], ["Zn", "8j", 0.1996, 0.1758, 0.36]], "relaxed_in": "r²SCAN", "before_relaxation": {"source": "a calculated one from the Alexandria database", "space_group": "C2/m", "cell": {"a": 5.081, "b": 12.995, "c": 6.985, "beta": 110.96}, "sites": [["Sr", "2a", 0, 0, 0], ["Rh", "2d", 0, 0.5, 0.5], ["Zn", "2c", 0, 0, 0.5], ["Zn", "4e", 0.25, 0.25, 0], ["Zn", "8j", 0.1097, 0.3854, 0.2298], ["Zn", "8j", 0.1934, 0.1744, 0.3614]]}}, "values": {"formation_energy_eV_per_atom": -0.22, "energy_above_hull_meV_per_atom": 62, "cohesive_energy_eV_per_atom": 2.02, "band_gap_eV": 0.0, "states_at_fermi_level_per_eV_per_atom": 0.36, "unenhanced_sommerfeld_coefficient_mJ_per_K2_per_mol_of_atoms": 0.85, "density_g_per_cm3": 7.33, "volume_Å3_per_atom": 15.86, "magnetic_order": "none", "dimensions_of_bonding": 3, "is_polar": false, "nearest_neighbours_Å": {"Rh–Zn": 2.53, "Zn–Zn": 2.53, "Sr–Zn": 3.21}, "neighbours": {"Sr": "18 Zn at 3.21 to 3.45 Å and 2 Rh at 3.40 Å", "Rh": "10 Zn (2 at 2.53, 4 at 2.60 and 4 at 2.68 Å) and 2 Sr at 3.40 Å [icosahedron]", "Zn1": "2 Rh at 2.53 Å, 8 Zn (4 at 2.59 and 4 at 2.79 Å) and 2 Sr at 3.43 Å [icosahedron]", "Zn2": "10 Zn at 2.53 to 2.81 Å and 2 Sr at 3.45 Å [icosahedron]", "Zn3": "9 Zn at 2.57 to 2.98 Å, 1 Rh at 2.60 Å and 2 Sr at 3.26 and 3.31 Å [distorted icosahedron]", "Zn4": "11 Zn at 2.61 to 3.17 Å, 1 Rh at 2.68 Å and 1 Sr at 3.21 Å"}, "lowest_mixture_of_other_formulas": [{"formula": "Sr4Zn51", "space_group": "R-3", "share_of_atoms": 0.409, "formation_energy_eV_per_atom": -0.219, "structure_is_from": "the Materials Project"}, {"formula": "RhZn3", "space_group": "I4/mmm", "share_of_atoms": 0.308, "formation_energy_eV_per_atom": -0.386, "structure_is_from": "Alexandria"}, {"formula": "SrZn5", "space_group": "Pnma", "share_of_atoms": 0.283, "formation_energy_eV_per_atom": -0.26, "structure_is_from": "the Materials Project"}], "energy_above_that_mixture_meV_per_atom": 62}, "notes_on_the_results": {"notes": ["No lower state came from starting with parallel or opposed spins."]}, "run_times": {"relaxation_and_ground_state": ["The learned potential PET-MAD, first guess at the structure, which DFT may not use (13 atoms): 11 s on 4 vCPUs (AMD EPYC).", "r²SCAN single point, 2 runs (13 atoms): 13 s (48 k-points, spin-polarised) and 31 s (192 k-points, light settings) on 4 vCPUs.", "r²SCAN single point, 8 runs: from 7 s (13 atoms, 192 k-points, spin-polarised, light settings) to 83 s (26 atoms, 96 k-points, spin-polarised, light settings) on 16 vCPUs, summing to 3.4 min.", "r²SCAN relaxation, 2 runs (13 atoms): 9 s (192 k-points, 5 steps) and 14 s (450 k-points, 4 steps) on 16 vCPUs (AMD EPYC).", "r²SCAN single point with band energies (13 atoms, 240 k-points, bands at 338 k-points): 12 s on 16 vCPUs (AMD EPYC).", "Together these used 68 vCPU-minutes."]}}